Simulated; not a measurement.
{"series": "Single impacts of an atom at 5 eV on bare Si(100), with buckled dimers (p(2×2)), after adding 13.5 F per nm², along the normal, aimed at point 1 of an evenly scattered sequence", "what_changes": "the projectile", "about": "These values are gathered from the members' own records, and the series may have further members that aren't given here. A pair of members is compared in the methods that have both. The methods disagree on it if two put it in opposite orders, each by more than any stated margin, and it's otherwise too close to tell if one is within that margin. Signs are counted likewise. A percentage is null where the mean size is within the margin. Agreement between methods doesn't show that they're right.", "quantities": [{"quantity": "the share of its energy that the projectile takes away, in %", "methods_and_checks": ["Each value is from one trajectory of a neutral atom into a slab at rest, by Born–Oppenheimer dynamics in VASP in the functional that is named. It hasn't been checked against measurements. The periodic cells are small, which can change what leaves and the damage. Such cells were tested against much larger ones with Ar, on a learned potential. Where either cell lost an atom off its top, both lost as many in about 70%. The counts of broken bonds differed by 28% of their mean. Bonds are judged by distance."], "members": [{"member": "H", "note": "Nothing else leaves within 126 fs. No bond is left broken or new. Its own record lists a doubt."}, {"member": "F", "note": "In r²SCAN: The F is reflected, but skims along the surface with 1.03 eV, and its motion along the normal is 0.25 eV short of getting away. It was taken out before it met the surface again, so its fate is open. Nothing else leaves within 309 fs. No bond is left broken or new. Its own record lists a doubt."}, {"member": "Cl", "note": "In r²SCAN: The Cl is reflected, and keeps 0.11 eV (2.2% of its energy). Nothing else leaves within 329 fs. No bond is left broken or new. Its own record lists a doubt.", "r²SCAN": 2.2}]}, {"quantity": "the projectile's greatest depth beneath the host's highest atom, in Å", "methods_and_checks": ["Each value is from one trajectory of a neutral atom into a slab at rest, by Born–Oppenheimer dynamics in VASP in the functional that is named. It hasn't been checked against measurements."], "members": [{"member": "H", "note": "Its own record lists a doubt.", "r²SCAN": 1.57}, {"member": "F", "note": "Its own record lists a doubt.", "r²SCAN": -1.75}, {"member": "Cl", "note": "Its own record lists a doubt.", "r²SCAN": -1.83}]}, {"quantity": "the greatest kinetic energy of any of the slab's atoms, in eV", "methods_and_checks": ["Each value is from one trajectory of a neutral atom into a slab at rest, by Born–Oppenheimer dynamics in VASP in the functional that is named. It hasn't been checked against measurements."], "members": [{"member": "H", "note": "Its own record lists a doubt.", "r²SCAN": 0.35}, {"member": "F", "note": "Its own record lists a doubt.", "r²SCAN": 1.74}, {"member": "Cl", "note": "Its own record lists a doubt.", "r²SCAN": 1.36}]}, {"quantity": "the potential energy at the step with the greatest force on the projectile, in eV", "methods_and_checks": ["Single points in VASP on structures from one r²SCAN trajectory for each member, counted from the slab at rest and the projectile far away. All the methods share those structures, and what an impact leaves is partly chance, so their agreement doesn't make a jump between members a trend. No such energy has been checked against a measurement."], "members": [{"member": "H", "note": "Its own record lists a doubt.", "r²SCAN": 3.11, "r²SCAN+rVV10": 3.05, "PBEsol": 2.7, "RPBE": 3.17}, {"member": "F", "note": "Its own record lists a doubt.", "r²SCAN": 2.38, "r²SCAN+rVV10": 2.32, "PBEsol": 1.97, "RPBE": 2.54}, {"member": "Cl", "note": "Its own record lists a doubt.", "r²SCAN": 2.15, "r²SCAN+rVV10": 2.04, "PBEsol": 1.87, "RPBE": 2.41}], "agreement": {"margin": 0.2, "all methods": {"on_each_member's_sign": {"agree": 3, "disagree": 0}, "on_each_pair's_order": {"agree": 2, "disagree": 0, "too_close_to_tell": 1}}, "r²SCAN+rVV10 against r²SCAN": {"on_each_member's_sign": {"agree": 3, "disagree": 0}, "on_each_pair's_order": {"agree": 3, "disagree": 0}, "mean_difference": -0.0767, "mean_absolute_difference_as_percent_of_the_mean_size": 3.0, "mean_absolute_difference_in_changes_between_members_as_percent_of_their_mean_size": 5.2}, "PBEsol against r²SCAN": {"on_each_member's_sign": {"agree": 3, "disagree": 0}, "on_each_pair's_order": {"agree": 2, "disagree": 0, "too_close_to_tell": 1}, "mean_difference": -0.367, "mean_absolute_difference_as_percent_of_the_mean_size": 14.4, "mean_absolute_difference_in_changes_between_members_as_percent_of_their_mean_size": 13.5}, "RPBE against r²SCAN": {"on_each_member's_sign": {"agree": 3, "disagree": 0}, "on_each_pair's_order": {"agree": 2, "disagree": 0, "too_close_to_tell": 1}, "mean_difference": 0.16, "mean_absolute_difference_as_percent_of_the_mean_size": 6.3, "mean_absolute_difference_in_changes_between_members_as_percent_of_their_mean_size": 20.8}}}]}